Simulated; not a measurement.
{"formula": "C26H29NO6", "space_group": "P1", "property": "Bader charges", "method": {"name": "r²SCAN+rVV10, with Bader's analysis of the density", "program": "our DFT code", "known_error": "In our tests on over 100 crystals, our DFT code's and VASP's mean charges of an element differed by 0.01 e in the median, and by about 0.3 e at most, in perchlorates, where our DFT code's match a calculation with all the electrons."}, "notes": ["Sites are numbered by element in the order of the structure's list, and are given only where an element's atoms differ by 0.05 e or more.", "A Bader charge is not an oxidation state: in a salt it's usually smaller, and in an alloy it also counts how the atoms share the space.", "Our own script averages the atoms' charges, and gives any maximum of the density on a bond between two like atoms of a non-metal or metalloid to those atoms.", "The remaining notes are on the crystal's structure and ground state.", "In a crystal of molecules, the gap in r²SCAN+rVV10 was typically 35 to 45% narrower than by G₀W₀ in our tests."], "structure": {"cell": {"a": 6.522, "b": 7.715, "c": 10.804, "alpha": 73.03, "beta": 86.13, "gamma": 87.87}, "sites": [["C", "1a", 0, 0, 0], ["C", "1a", 0.0006, 0.6821, 0.9921], ["C", "1a", 0.1103, 0.2274, 0.8123], ["C", "1a", 0.1171, 0.0429, 0.8709], ["C", "1a", 0.1376, 0.9452, 0.1151], ["C", "1a", 0.1428, 0.7213, 0.8679], ["C", "1a", 0.1839, 0.9195, 0.8062], ["C", "1a", 0.1983, 0.3011, 0.6879], ["C", "1a", 0.2275, 0.4513, 0.1385], ["C", "1a", 0.2595, 0.7725, 0.1207], ["C", "1a", 0.2673, -0.0094, 0.6797], ["C", "1a", 0.2781, 0.1773, 0.6234], ["C", "1a", 0.5021, 0.0324, 0.3419], ["C", "1a", 0.5241, 0.8597, 0.4272], ["C", "1a", 0.627, 0.0699, 0.8751], ["C", "1a", 0.6564, 0.1592, 0.324], ["C", "1a", 0.6614, 0.1779, 0.967], ["C", "1a", 0.6993, 0.8128, 0.4982], ["C", "1a", 0.7155, 0.9062, 0.8941], ["C", "1a", 0.729, 0.626, 0.5909], ["C", "1a", 0.7431, 0.4804, 0.5193], ["C", "1a", 0.8324, 0.112, 0.3932], ["C", "1a", 0.8525, 0.9402, 0.4802], ["C", "1a", 0.8588, 0.8422, 0.0023], ["C", "1a", 0.8899, 0.183, 0.9907], ["C", "1a", 0.8877, 0.5346, 0.399], ["H", "1a", 0.0001, 0.6102, 0.1915], ["H", "1a", 0.0423, 0.9279, 0.2054], ["H", "1a", 0.0713, 0.6673, 0.7986], ["H", "1a", 0.1164, 0.3492, 0.139], ["H", "1a", 0.1537, 0.5135, 0.5386], ["H", "1a", 0.245, 0.0542, 0.1063], ["H", "1a", 0.286, 0.6418, 0.8872], ["H", "1a", 0.2884, 0.4215, 0.2341], ["H", "1a", 0.3252, 0.9004, 0.6247], ["H", "1a", 0.3354, 0.7217, 0.2116], ["H", "1a", 0.3506, 0.4532, 0.0648], ["H", "1a", 0.3456, 0.2303, 0.5255], ["H", "1a", 0.3748, 0.7921, 0.0398], ["H", "1a", 0.3625, 0.0687, 0.2903], ["H", "1a", 0.4029, 0.7621, 0.4393], ["H", "1a", 0.4427, 0.5592, 0.6608], ["H", "1a", 0.5256, 0.1262, 0.7974], ["H", "1a", 0.5921, 0.1039, 0.063], ["H", "1a", 0.6005, 0.4188, 0.8453], ["H", "1a", 0.591, 0.4611, 0.4896], ["H", "1a", 0.6396, 0.295, 0.2588], ["H", "1a", 0.6895, 0.8222, 0.8316], ["H", "1a", 0.7703, 0.7994, 0.0961], ["H", "1a", 0.7957, 0.3524, 0.5854], ["H", "1a", 0.8719, 0.6241, 0.6383], ["H", "1a", 0.9019, 0.2261, 0.0775], ["H", "1a", 0.9072, 0.5647, 0.9985], ["H", "1a", 0.9533, 0.2094, 0.381], ["H", "1a", 0.9887, 0.905, 0.5355], ["O", "1a", 0.0777, 0.5522, 0.4104], ["O", "1a", 0.2021, 0.4839, 0.6326], ["O", "1a", 0.5725, 0.583, 0.6936], ["O", "1a", 0.5688, 0.3517, 0.9364], ["O", "1a", 0.8124, 0.5623, 0.2905], ["O", "1a", 0.9962, 0.3193, 0.8846], ["N", "1a", 0.1186, 0.6284, 0.114]], "relaxed_in": "r²SCAN+rVV10", "starting_structure": "a measured one from the Crystallography Open Database"}, "values": {"mean_charges_e": {"C": 0.18, "H": 0.13, "O": -1.22, "N": -1.1}, "charges_of_unlike_sites_e": {"C1": 0.04, "C2": 0.27, "C3": 0.48, "C4": -0.03, "C5": 0.01, "C6": 0.0, "C7": 0.0, "C8": 0.59, "C9": 0.25, "C10": 0.27, "C11": -0.03, "C12": -0.05, "C13": -0.05, "C14": -0.05, "C15": -0.08, "C16": -0.05, "C17": 0.58, "C18": -0.02, "C19": -0.08, "C20": 0.54, "C21": -0.02, "C22": -0.05, "C23": -0.04, "C24": 0.01, "C25": 0.44, "C26": 1.7, "H1": 0.53, "H2": 0.03, "H3": 0.07, "H4": 0.04, "H5": 0.66, "H6": 0.02, "H7": 0.05, "H8": 0.07, "H9": 0.06, "H10": 0.07, "H11": 0.12, "H12": 0.05, "H13": 0.06, "H14": 0.03, "H15": 0.05, "H16": 0.62, "H17": 0.09, "H18": 0.02, "H19": 0.63, "H20": 0.03, "H21": 0.07, "H22": 0.07, "H23": 0.05, "H24": 0.05, "H25": 0.05, "H26": 0.02, "H27": 0.07, "H28": 0.05, "H29": 0.06, "O1": -1.28, "O2": -1.26, "O3": -1.18, "O4": -1.2, "O5": -1.27, "O6": -1.11}, "mean_basin_volumes_Å3": {"C": 9.0, "H": 5.9, "O": 16.4, "N": 8.3}}, "ground_state": {"method": "r²SCAN+rVV10", "program": "our DFT code", "energy_above_hull_meV_per_atom": 175, "magnetic_order": "none"}, "notes_on_the_results": {"notes": ["The remaining notes are on the crystal's structure and ground state.", "Its volume ends 5% smaller than in the measured structure from which it began. The calculation leaves out thermal and zero-point expansion."]}, "run_times": {"this_property": ["Our DFT code, r²SCAN+rVV10 single point with Bader charges (62 atoms, 90 k-points): 48 s on 16 vCPUs (AMD EPYC)."]}}